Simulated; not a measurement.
{"formula": "CsRb3S2", "space_group": "P-4m2", "property": "spin–orbit splittings at the band edges", "method": {"name": "r²SCAN with spin–orbit coupling", "program": "dft", "known_error": "In our tests on 11 semiconductors with no atom heavier than tellurium, r²SCAN's split-off energies were typically 5% under the measured ones (in Carrier and Wei, arXiv:cond-mat/0403409), while its gaps are usually too narrow, and its spin splittings have had only one test against measurement (Sakano et al., arXiv:1205.3005)."}, "notes": ["The bands, and so the gap, were made self-consistent with spin–orbit coupling, with no atom moved.", "The remaining notes are on the crystal's structure and ground state.", "The gap in r²SCAN+rVV10 is typically 20 to 30% too narrow, by our tests."], "structure": {"cell": {"a": 5.521, "c": 7.806}, "sites": [["Cs", "1a", 0, 0, 0], ["Rb", "1b", 0.5, 0.5, 0], ["Rb", "1c", 0.5, 0.5, 0.5], ["Rb", "1d", 0, 0, 0.5], ["S", "2g", 0, 0.5, 0.2579]], "relaxed_in": "r²SCAN+rVV10", "starting_structure": "a calculated one from the Open Quantum Materials Database"}, "values": {"r²SCAN_gap_without_the_coupling_eV": 2.28, "r²SCAN_gap_with_the_coupling_eV": 2.28, "valence_top_at": "M", "conduction_bottom_at": "Γ", "valence_spin_splitting_meV": 0, "valence_spin_splitting_coefficient_α_eV_Å": 0.05, "conduction_spin_splitting_meV": 0, "conduction_spin_splitting_coefficient_α_eV_Å": "under 0.05"}, "ground_state": {"method": "r²SCAN+rVV10", "program": "dft", "energy_above_hull_meV_per_atom": 22, "magnetic_order": "none"}, "notes_on_the_results": {"notes": ["Without the coupling, neither edge is a threefold level that lies clear of the other bands, so no split-off energy is given.", "Spins at the valence edge: the band's two branches lie within 1 meV of each other. Near M they part by 2αk, with a linear coefficient α of 0.05 eV Å across [0 0 1] and next to nothing along it. The spins turn the opposite way to k as k goes round the point, in Dresselhaus's pattern. Their component along any one axis makes up at most 50% of their squared length, with each direction of k weighted by its splitting squared. Rashba's pattern makes up 0% of the spins' squared length, with the same weights.", "Spins at the conduction edge: the band's two branches lie within 1 meV of each other. Near Γ they have no splitting that is linear in k, or one with a coefficient under 0.05 eV Å."]}, "run_times": {"this_property": ["r²SCAN single point, 2 runs (6 atoms): 7 s (36 k-points) and 11 s (150 k-points) on 4 vCPUs (Intel Xeon).", "r²SCAN single point with band energies, 2 runs (6 atoms, 36 k-points): 7 s (bands at 8 k-points) and 16 s (bands at 49 k-points) on 4 vCPUs (Intel Xeon).", "r²SCAN+SOC single point with band energies (6 atoms, 36 k-points, with a search for the band edges over many further k-points): 15 s on 16 vCPUs (Intel Xeon).", "Together these used 6.7 vCPU-minutes."]}}